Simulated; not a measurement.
{"formula": "Co3Ni2Ga3", "space_group": "Pm", "property": "Bader charges", "method": {"name": "r²SCAN, with Bader's analysis of the density", "program": "our DFT code", "known_error": "In our tests on over 100 crystals, our DFT code's and VASP's mean charges of an element differed by 0.01 e in the median, and by about 0.3 e at most, in perchlorates, where our DFT code's match a calculation with all the electrons."}, "notes": ["Sites are numbered by element in the order of the structure's list, and are given only where an element's atoms differ by 0.05 e or more.", "A Bader charge is not an oxidation state: in a salt it's usually smaller, and in an alloy it also counts how the atoms share the space.", "Our own script averages the atoms' charges, and gives any maximum of the density on a bond between two like atoms of a non-metal or metalloid to those atoms.", "Electrons between the atoms, as in an electride, count as an atom's unless the density has a maximum there.", "The remaining notes are on the crystal's structure and ground state.", "r²SCAN puts the magnetic metals Cr, Fe and Co too low in energy beside many of their compounds, so one that has been made can seem unstable, most of all where that element is among its competing phases.", "r²SCAN can give a metal moments that are too large, or that the real one lacks, and can choose the wrong order."], "values": {"mean_charges_e": {"Co": -0.05, "Ni": -0.34, "Ga": 0.27}, "charges_of_unlike_sites_e": {"Co1": -0.16, "Co2": 0.19, "Co3": -0.16}, "mean_basin_volumes_Å3": {"Co": 11.5, "Ni": 12.0, "Ga": 11.8}}, "structure": {"cell": {"a": 4.952, "b": 4.054, "c": 4.986, "beta": 109.95}, "sites": [["Co", "1a", 0, 0, 0], ["Co", "1a", 0.5041, 0, 0.0089], ["Co", "1b", 0.7472, 0.5, 0.2588], ["Ni", "1a", 0.4999, 0, 0.5067], ["Ni", "1b", 0.2334, 0.5, 0.7477], ["Ga", "1a", -0.0006, 0, 0.502], ["Ga", "1b", 0.2524, 0.5, 0.2455], ["Ga", "1b", 0.7328, 0.5, 0.764]], "relaxed_in": "r²SCAN", "starting_structure": "a calculated one from the Open Quantum Materials Database"}, "ground_state": {"method": "r²SCAN", "program": "our DFT code", "energy_above_hull_meV_per_atom": 52, "magnetic_order": "ferromagnetic"}, "run_times": {"this_property": ["Our DFT code, r²SCAN single point with Bader charges (8 atoms, 960 k-points, spin-polarised): 2.2 min on 16 vCPUs (AMD EPYC)."]}}